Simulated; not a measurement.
{"formula": "K2V3Br8", "space_group": "C2/m", "property": "refractive index and optical absorption", "method": {"name": "r²SCAN+U+rVV10 by independent particles, moved to HSE06's gap, without excitons, local fields, phonons or spin–orbit coupling", "program": "dft", "known_error": "We have no test on magnets, and in our tests on 54 other crystals with direct gaps over 1.2 eV, it missed the refractive index measured below the gap by 3% on average."}, "notes": ["In a magnet one shift for all transitions is crude, and those within an ion's own shell, which colour many such crystals, are missing. Its magnetic order, with its orbitals, has less symmetry than the given structure, and so adds to any difference between polarisations. Domains, or warmth, would average that part out.", "The onsets share the error of HSE06's gap. In our tests on 44 magnetic insulators of 3d metals, HSE06 missed the measured gap, mostly an edge of absorption, by 0.7 eV on average, and was usually too wide.", "Coordinates of k are in the reciprocal axes of the conventional cell.", "The remaining notes are on the crystal's structure and ground state.", "In our tests on five chlorides and bromides, the gap in r²SCAN with a U was up to 1.5 eV too narrow.", "r²SCAN+U+rVV10 can choose the wrong magnetic order, or give one to a crystal that really has none."], "caution": "The crystal's structure or ground state is in some doubt; see the notes after the results.", "values": {"refractive_index_at_long_wavelengths": 1.79, "electronic_permittivity": 3.2, "refractive_index_at_589_nm": 1.82, "refractive_index_at_589_nm_by_polarisation": {"perpendicular to the bc plane": 1.81, "along c": 1.83, "along b": 1.83}, "birefringence_at_long_wavelengths": 0.021, "birefringence_at_589_nm": 0.025, "abbe_number": 34, "onset_of_direct_absorption_at_1_per_μm_eV": 4.24, "onset_above_band_gap_eV": 0.21, "onset_of_direct_absorption_at_10_per_μm_eV": 5.77, "direct_absorption_at_589_nm_per_μm": 0, "efficiency_of_an_ideal_solar_cell_0.5_μm_thick_by_direct_absorption_percent": 0.0}, "structure": {"cell": {"a": 15.612, "b": 7.746, "c": 6.791, "beta": 107.12}, "sites": [["K", "4i", 0.2588, 0, 0.8293], ["V", "2a", 0, 0, 0], ["V", "4h", 0, 0.2543, 0.5], ["Br", "4i", 0.0987, 0, 0.3962], ["Br", "4i", 0.3941, 0, 0.5604], ["Br", "8j", 0.0972, 0.2398, 0.8922]], "relaxed_in": "r²SCAN+U+rVV10 (U = 1 eV on V)", "starting_structure": "a calculated one from the Alexandria database"}, "ground_state": {"method": "r²SCAN+U+rVV10", "program": "dft", "energy_above_hull_meV_per_atom": 41, "magnetic_order": "ferrimagnetic", "kind_of_order_is_decided_in_this_method": false}, "notes_on_the_results": {"notes": ["Every transition is moved up by 1.04 eV, which makes the least direct gap 4.04 eV, as in HSE06. That is also its band gap, to within 0.02 eV.", "The transition across r²SCAN+U+rVV10's least direct gap, at a point near k = (0.12, 0.54, 0.22), is weak: its Kane energy 2|p|²/m is 0.01 eV, as a mean over polarisations. The first transition at that point whose mean Kane energy is 1 eV or more lies 2.52 eV higher.", "The polarisations' onsets lie close together: their spread, from where one reaches 1 per μm to where all do, is 0.03 eV.", "Up to 11 eV, the mean ε₂, smoothed by 0.1 eV, has peaks of 0.25 at 4.5 eV, 4.2 at 7.9 eV and 4.2 at 9.7 eV.", "The remaining notes are on the crystal's structure and ground state.", "In its magnetic order, a distortion shifts atoms by up to 0.01 Å, which is averaged out in the structure that is given."]}, "run_times": {"this_property": ["HSE06 single point with band energies (13 atoms, 24 k-points, bands at 8 k-points, spin-polarised): 1.8 min on 16 vCPUs (Intel Xeon).", "r²SCAN+U+rVV10 single point with independent-particle optics (13 atoms, 128 k-points, 142 bands, k·p interpolation between the k-points, spin-polarised): 3.6 min on 16 vCPUs (Intel Xeon).", "r²SCAN+U+rVV10 single point with independent-particle optics (13 atoms, 128 k-points, 1 k-point for the optics, 44 empty bands, spin-polarised): 2.1 min on 16 vCPUs (Intel Xeon).", "Together these used 2.0 vCPU-hours."]}}